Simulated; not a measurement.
{"formula": "Ba2Rh4Sn3Sb", "space_group": "P-4m2", "property": "relaxed structure and formation energy", "method": {"name": "r²SCAN", "program": "dft", "known_error": "On alloys and other crystals with few anions or none in our tests, it missed measured formation enthalpies by 0.05 eV per atom and volumes by 1.5% on average. Its competing phases and elements may have used any of our builds. Put on one zero, their energies agreed within 0.13 meV per atom in nine of ten, but about one magnetic run in fifty ended in another state."}, "notes": ["A learned potential took the relaxation's first steps, and DFT finished it. No distortion of lower symmetry was looked for, except any that an order of spins or orbitals brings, so the crystal may be unstable against one.", "The values with spin–orbit coupling rest on a further run, with no atom moved and the spins started along c. All the others leave it out.", "The hull is built from a list of measured and predicted phases of these elements, in the same method. Most of those were relaxed by a learned potential and then loosely by DFT, which in a few left the potential's cell as it was.", "In our tests the cohesive energies of 22 transition metals missed by 0.4 eV per atom on average, and a compound carries its elements' errors in proportion.", "The states at the Fermi level are averaged over about 0.1 eV.", "A label such as Rh1 counts that element's sites, in the structure's order.", "The formation energy is relative to bcc Ba, fcc Rh, grey Sn and rhombohedral Sb.", "Our list of phases has no other structure of this formula, so none was compared.", "r²SCAN puts grey tin, the reference for Sn, about 0.1 eV per atom too far below white tin, the metal (against the real difference in Mehl et al., arXiv:2010.07168). So a metal's formation energy can be about 0.1 eV too high for each Sn atom, as our fit to measured intermetallics also finds, with a wide scatter. That changes its energy above the hull only where elemental Sn is a competing phase."], "caution": "Some of these results are doubtful; see the notes after them.", "values": {"formation_energy_eV_per_atom": -0.673, "energy_above_hull_meV_per_atom": 39, "cohesive_energy_eV_per_atom": 4.49, "band_gap_eV": 0.0, "states_at_fermi_level_per_eV_per_atom": 0.62, "unenhanced_sommerfeld_coefficient_mJ_per_K2_per_mol_of_atoms": 1.46, "density_g_per_cm3": 8.29, "volume_Å3_per_atom": 23.32, "magnetic_order": "ferromagnetic", "kind_of_order_is_decided_in_this_method": false, "net_moment_μB_per_formula_unit": 0.24, "formation_energy_with_spin_orbit_eV_per_atom": -0.67, "band_gap_with_spin_orbit_eV": 0.0, "states_at_fermi_level_with_spin_orbit_per_eV_per_atom": 0.62, "dimensions_of_bonding": 3, "is_polar": false, "nearest_neighbours_Å": {"Rh–Sn": 2.67, "Rh–Sb": 2.68, "Ba–Rh": 3.5}, "neighbours": {"Ba": "8 Rh (4 at 3.50 and 4 at 3.60 Å), 6 Sn (4 at 3.57 and 2 at 3.58 Å) and 2 Sb at 3.58 Å [1 more Sn at 3.89 Å]", "Rh1 and Rh2": "4 Sn at 2.67 Å, 4 Rh at 3.31 Å and 4 Ba at 3.50 Å", "Rh3": "3 Sn (2 at 2.68 and 1 at 2.72 Å), 2 Sb at 2.68 Å and 4 Ba at 3.60 Å", "Sn1": "4 Rh at 2.68 Å, 4 Sb at 3.31 Å and 4 Ba at 3.58 Å", "Sn2": "5 Rh (4 at 2.67 and 1 at 2.72 Å) and 4 Ba at 3.57 Å [1 more Ba at 3.89 Å]", "Sb": "4 Rh at 2.68 Å, 4 Sn at 3.31 Å and 4 Ba at 3.58 Å"}, "lowest_mixture_of_other_formulas": [{"formula": "BaRh3Sn2", "space_group": "P6/mmm", "share_of_atoms": 0.514, "formation_energy_eV_per_atom": -0.59, "structure_is_from": "Alexandria"}, {"formula": "RhSn", "space_group": "Pnma", "share_of_atoms": 0.257, "formation_energy_eV_per_atom": -0.488, "structure_is_by_analogy": true}, {"formula": "Ba5Sb4", "space_group": "Cmce", "share_of_atoms": 0.193, "formation_energy_eV_per_atom": -1.313, "structure_is_from": "the Materials Project"}, {"formula": "BaRh2Sb2", "space_group": "C2/c", "share_of_atoms": 0.036, "formation_energy_eV_per_atom": -0.821, "structure_is_from": "our own calculations"}], "energy_above_that_mixture_meV_per_atom": 39}, "structure": {"cell": {"a": 4.688, "c": 10.609}, "sites": [["Ba", "2g", 0, 0.5, 0.2455], ["Rh", "1a", 0, 0, 0], ["Rh", "1b", 0.5, 0.5, 0], ["Rh", "2g", 0, 0.5, 0.6226], ["Sn", "1c", 0.5, 0.5, 0.5], ["Sn", "2g", 0, 0.5, 0.879], ["Sb", "1d", 0, 0, 0.5]], "relaxed_in": "r²SCAN", "before_relaxation": {"source": "a calculated one from the Alexandria database", "space_group": "P-4m2", "cell": {"a": 4.719, "c": 10.691}, "sites": [["Ba", "2g", 0, 0.5, 0.2461], ["Rh", "1a", 0, 0, 0], ["Rh", "1b", 0.5, 0.5, 0], ["Rh", "2g", 0, 0.5, 0.6221], ["Sn", "1c", 0.5, 0.5, 0.5], ["Sn", "2g", 0, 0.5, 0.8781], ["Sb", "1d", 0, 0, 0.5]]}}, "notes_on_the_results": {"notes": ["The RhSn in the mixture lies 27 meV per atom below a measured form, which is in space group P2_13 (COD 1538742).", "The magnetic order is undecided, since the lowest states are too close to rank with confidence. DFT often gives a metal weak moments that the real one lacks, so this one's may not be real."]}, "run_times": {"relaxation_and_ground_state": ["The learned potential PET-MAD, first guess at the structure, which DFT may not use (10 atoms): 15 s on 4 vCPUs (AMD EPYC).", "r²SCAN single point, 7 runs (10 atoms): from 17 s (144 k-points, light settings) to 50 s (144 k-points, spin-polarised, light settings) on 4 vCPUs (AMD EPYC), summing to 3.6 min.", "r²SCAN single point, 7 runs (spin-polarised): from 17 s (10 atoms, 384 k-points) to 57 s (20 atoms, 72 k-points, light settings) on 16 vCPUs (AMD EPYC), summing to 4.2 min.", "r²SCAN relaxation, 2 runs (10 atoms, 192 k-points, 5 steps): 14 s and 22 s (spin-polarised) on 16 vCPUs (AMD EPYC).", "r²SCAN single point with band energies (10 atoms, 384 k-points, bands at 121 k-points, spin-polarised): 28 s on 16 vCPUs (AMD EPYC).", "r²SCAN single point with density of states (10 atoms, 72 k-points, 576-point k-mesh for the density of states, spin-polarised): 30 s on 16 vCPUs (AMD EPYC).", "r²SCAN+SOC single point with density of states (10 atoms, 72 k-points, 576-point k-mesh for the density of states): 46 s on 16 vCPUs (AMD EPYC).", "Together these used 2.0 vCPU-hours."]}}